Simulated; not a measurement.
{"material": "amorphous Hf₉₀Lu₁₀ oxynitride with 50% N", "nominal_atomic_percent": {"Hf": 35.16, "Lu": 3.91, "N": 30.47, "O": 30.47}, "how_its_cells_were_made": "The learned potential PET-MAD-S 1.6 cooled 6 melts of about 98 atoms (starting temperature 4300 to 4500 K) at 95 to 300 K/ps, with its pressure corrected to DFT's, to 45% of their starting temperature, and then to 300 K in a few ps. VASP, in r²SCAN+rVV10 without spin, then relaxed each glass's atoms and volume at 0 K. Springs kept the hot anions from pairing. So fast a quench leaves more disorder than a real glass has, and the composition may really crystallise or unmix.", "cells": 6, "density": {"method": "The volume that VASP's r²SCAN+rVV10 gave after the learned potential's quench.", "known_error": "It was 4% from the measured density (root mean square) in 45 oxide glasses and dense films.", "g_per_cm3": 10.2}, "thermal_conductivity": {"method": "Calculated by the harmonic theory of Allen and Feldman, in r²SCAN+rVV10 without spin, by our plane-wave PAW DFT code. That relaxed each cell's atoms again at its volume, to 0.003 eV/Å, and found its force constants by perturbation theory, at 500 eV and Γ. They were interpolated to 4×4×4 wavevectors, with the long-ranged forces of the Born charges. A mode's diffusivity sums its couplings to the others by the heat flux, and we gave that sum's delta function a Gaussian's standard deviation of 1.1 to 1.2 meV, which is four spacings of the lower half of the modes. The modes have Bose–Einstein statistics, and the structure is frozen at every temperature. Anharmonicity, the long free paths of sound waves, any electrons' heat and a film's interfaces are left out.", "known_error": "It usually reads low, and it failed its check on films. For about 55 bulk oxide glasses at room temperature, it gave a median 0.8 of the measured value, and 0.65 to 1.1 for eight in ten. About a quarter of those were measured as diffusivities, which we multiplied by our own heat capacities. For 19 oxide and nitride films the median was 0.8 too, but that range was 0.5 to 1.6, and it predicted the changes between one laboratory's films no better than assuming none. In–Zn and In–Ga–Zn oxides read 0.45 to 0.75, and no oxide of Hf or Zr could be checked. Other temperatures are nearly unchecked, and the cold values can be much lower still, as Si₃N₄'s was at 100 K.", "numerical_tests": "In tests on three to fourteen oxide cells each, other k-points, a higher cutoff or HSE06 moved the value at 300 K by under 2%. Twice the atoms moved Al₂O₃'s by 2%, and SiO₂'s by −1 ± 8%. VASP's force constants, with our own sum, agreed within 3% in two cells.", "cautions": ["Some of these results are doubtful; see the notes after them."], "at_300_k_w_per_m_k": 0.828, "its_standard_error_over_the_cells": 0.01, "by_cell_at_300_k_w_per_m_k": {"1": 0.83, "2": 0.848, "3": 0.813, "4": 0.767, "5": 0.852, "6": 0.861}, "thermal_diffusivity_at_300_k_mm2_per_s": 0.337, "by_temperature_w_per_m_k": {"100 K": 0.429, "150 K": 0.573, "200 K": 0.685, "250 K": 0.768, "300 K": 0.828, "400 K": 0.904, "500 K": 0.947, "600 K": 0.972}, "notes_on_the_results": {"cautions": ["In cell 4, some interpolated modes away from Γ are imaginary, and are left out."]}}, "minimum_thermal_conductivity": {"method": "Cahill and Pohl's formula, for comparison, with the speeds of sound from Voigt's averages of VASP's r²SCAN+rVV10 elastic constants. For those a learned potential proposed how the ions follow a strain.", "known_error": "For about 75 oxides and nitrides, the value at 300 K was a median 1.0 times the measured one, and 0.7 to 1.6 for eight in ten. Such cells' Young's moduli average about a fifth under the measured ones, so the speeds are probably a tenth low.", "longitudinal_and_transverse_speeds_km_per_s": [4.72, 2.47], "at_300_k_w_per_m_k": 0.89, "at_high_temperature_w_per_m_k": 0.98}, "thermodynamics": {"method": "Our harmonic sums over the same r²SCAN+rVV10 modes of our DFT code, at constant volume.", "known_error": "They weren't checked against measurements. They leave out anharmonicity, expansion, the glass transition and the configurational entropy.", "heat_capacity_j_per_g_k": {"100 K": 0.108, "150 K": 0.155, "200 K": 0.192, "250 K": 0.221, "300 K": 0.241, "400 K": 0.268, "500 K": 0.283, "600 K": 0.293}, "vibrational_entropy_at_300_k_j_per_k_and_mole_of_atoms": 21.3, "zero_point_energy_mev_per_atom": 66.3}, "vibrations": {"method": "Our sums over the same harmonic r²SCAN+rVV10 modes and Allen–Feldman diffusivities of our DFT code, with the cells pooled. A participation ratio is 1 where all atoms share a mode's energy equally.", "known_error": "They weren't checked against measurements. In four cells of various glasses, VASP's wavenumbers agreed within about 5 cm⁻¹ (root mean square). So small a cell describes the lowest band poorly, and overstates a localised mode's participation ratio.", "columns": ["per cent of the modes", "their mean diffusivity in mm²/s", "per cent of the conductivity at 300 K", "their mean participation ratio at Γ", "per cent of the infrared intensity at Γ, by the Born charges of every cell"], "by_wavenumber_per_cm": {"0 to 50": [2.1, 0.819, 6.6, 0.2, 0.1], "50 to 100": [9.8, 0.452, 17.0, 0.25, 0.9], "100 to 150": [12.2, 0.387, 17.9, 0.27, 1.5], "150 to 200": [9.7, 0.332, 11.9, 0.29, 2.3], "200 to 250": [7.5, 0.212, 5.6, 0.28, 5.8], "250 to 300": [4.8, 0.203, 3.3, 0.24, 11.7], "300 to 350": [5.4, 0.287, 4.9, 0.24, 15.6], "350 to 400": [5.9, 0.329, 5.8, 0.27, 13.4], "400 to 450": [6.5, 0.339, 6.2, 0.29, 12.1], "450 to 500": [6.8, 0.328, 5.7, 0.3, 11.3], "500 to 550": [7.2, 0.307, 5.2, 0.29, 9.5], "550 to 600": [5.7, 0.286, 3.5, 0.28, 6.4], "600 to 650": [4.3, 0.274, 2.3, 0.25, 3.8], "650 to 700": [3.7, 0.288, 1.8, 0.24, 1.6], "700 to 750": [3.6, 0.266, 1.5, 0.21, 1.4], "750 to 800": [2.9, 0.148, 0.6, 0.14, 1.3], "800 to 850": [1.6, 0.069, 0.1, 0.06, 1.0], "850 to 900": [0.3, 0.046, 0.0, 0.03, 0.2]}}, "dielectric_response": {"method": "Perturbation theory in r²SCAN+rVV10 by our DFT code, on a shifted 2×2×2 mesh, with the ions' part from the harmonic modes at Γ. One soft mode can dominate that part in a cell, so these are medians over every cell.", "known_error": "These weren't themselves checked against measurements. In 356 oxide cells both constants were a median 2% above those of a method in VASP, whose static constant erred by about 25% against measured oxides. That one was 1.6 to 1.8 times too high for five of nine films with much La or Zr, and only 0.4 to 0.6 of the four highest measured constants, those of Nb₂O₅, SrTa₂O₆, LaLuO₃ and a bismuth borate.", "electronic_dielectric_constant": 6.03, "static_dielectric_constant": 27.3, "mean_born_charges_e": {"Hf": 4.89, "Lu": 3.81, "N": -3.36, "O": -2.76}}, "notes_on_the_results": {"remarks": ["1 of the 6 melts showed Bragg peaks at first, and ended amorphous only when cooled again, faster."]}, "run_times": ["r²SCAN+rVV10 relaxation, perturbation theory with a field and Allen–Feldman sums in our DFT code, 6 runs (95 to 100 atoms): 838 to 1,056 s each on 16 vCPUs (AMD EPYC)."]}